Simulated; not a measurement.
{"fragment": "AlClF2", "formula": "AlClF2", "face": "IrAl(110)", "about": "Part of a network of reactions for the thermal atomic layer deposition of IrAl on itself. The slab was cut from the crystal at rev-vdW-DF2's lattice (a = 3.006 Å), and is 6.5 Å thick, with its lowest 50% of atoms held and Al and Ir outermost. In rev-vdW-DF2 it had the lowest surface energy, by only 1 to 3%, of 8 endings of 5 low-index faces that aren't polar, each in its smallest cell, at chemical potentials midway between those of the film's equilibria with its two neighbouring solids. In rev-vdW-DF2's tests of this slab with Cl, CO and an adatom, a finer k-mesh than the energies' moved an energy of adsorption by up to 0.04 eV (2.2%), a wider cell (where the site was the same) by 0.02 eV (1.0%), and more held layers by 0.08 eV (4.1%), where the percentages are of those energies' mean size.", "method": "Plane-wave PAW DFT. rev-vdW-DF2 made the structures and vibrations, from starts that learned potentials proposed, and r²SCAN+rVV10, optB88-vdW and RPBE are single points on those structures. optB88-vdW is close kin to rev-vdW-DF2, so their agreement shows little, and RPBE has no dispersion, so it binds large fragments too weakly. A star marks what is adsorbed. Each fragment is alone in its cell on a clean face, where a film that grows is crowded and rough. Energies are electronic, with no zero-point energy unless they say so. The slab is Al32Ir32, with its lowest 32 atoms held, in a cell of 1.02 nm² by 22.5 Å, with a dipole correction. Its k-mesh is 2×2 shifted for structures and 3×3 for energies, which are extrapolated from a Gaussian smearing of 0.2 eV. Each energy had a search for lower electronic states. rev-vdW-DF2's also tested for a magnet, and the other methods have spin only where it found one. Free molecules and solids were relaxed in rev-vdW-DF2 too, in cells and meshes of their own, and each method has one cutoff for them and the slab. Atoms count as bonded within 1.22 times the sum of their covalent radii plus 0.1 Å, and hollows of different stacking aren't told apart. Wavenumbers are with the slab held still, so by the reduced mass the stretch of a bond to one of its atoms is too low, by up to about half where that atom is much the lighter.", "search": "The learned potential PET-MAD relaxed 112 starts, which were made by docking it at random sites. It then tried 64 changes to the lowest. Another learned potential relaxed 144 more starts. DFT relaxed 5 of the proposed structures.", "known_errors": ["Against 9 binding energies of H, O and small molecules on Ru, Rh and Ir, derived from measurements, the mean absolute error was 0.33 eV (29% of the mean size) in rev-vdW-DF2, 0.49 (43%) in r²SCAN+rVV10, 0.33 (29%) in optB88-vdW and 0.29 (25%) in RPBE. In rev-vdW-DF2, all of them were too strong. RPBE's error is mostly that of NH₃ and two alkanes, which it binds too weakly or not at all. In rev-vdW-DF2, 7 differences between them of over 0.2 eV (0.61 on average) were 25% off, and 100% had the right sign. So rev-vdW-DF2 missed our pass mark (0.2 eV and 25%, with differences under 50% off and 85% right in sign). Trends between faces are barely tested. No measured case had a halogen, a precursor or a large ligand, or was on Mo or a compound.", "In all 26 whole reactions that were checked against tabulated enthalpies (of metal halides, carbonyls and RuO₄), all four methods put the way from the gaseous precursor to the film too far uphill, by a mean 1.6 to 1.9 eV a molecule (47% to 57% of the mean size). Their spread doesn't show this error, and how it's shared among the steps is unknown.", "A random 75 early fragments were searched again, about three times as hard and from another seed. In rev-vdW-DF2 that found a state over 0.1 eV lower (3% of a mean formation energy) in 6 of them, by at most 0.8 eV. The larger ones among them had had about 50 to 65 starts on PET-MAD, where later ones have 112."], "first_starts_that_became_something_else_on_PET-MAD": {"AlF2* + Cl*": 1}, "adsorption_energy_eV": {"reaction": "AlClF2(g) → AlClF2*", "rev-vdW-DF2": -2.21, "r²SCAN+rVV10": -2.47, "optB88-vdW": -2.31, "RPBE": -1.48, "range": "0.99 eV, 47% of their mean size (0.26 eV without RPBE)", "signs": "agree"}, "formation_energy_eV": {"reaction": "Al(solid) + HCl(g) + 2 HF(g) → AlClF2* + 1.5 H2(g)", "rev-vdW-DF2": -5.69, "r²SCAN+rVV10": -6.05, "optB88-vdW": -6.12, "RPBE": -4.79, "range": "1.33 eV, 23% of their mean size (0.43 eV without RPBE)", "signs": "agree"}, "desorption": {"about": "Whole, by detailed balance with an ideal gas, assuming that every collision sticks with no barrier, on 15 sites a nm². It may react sooner. The adsorbate's atoms vibrate harmonically on a rigid slab, with imaginary modes and those under 50 cm⁻¹ raised to that, which understates the entropy of what is loosely bound.", "°C": [200, 300, 400], "rev-vdW-DF2_zero_point_change_on_adsorbing_eV": 0.02, "free_energy_of_adsorption_at_10_Pa_eV": {"rev-vdW-DF2": [-0.86, -0.59, -0.32], "r²SCAN+rVV10": [-1.12, -0.85, -0.59], "optB88-vdW": [-0.96, -0.69, -0.42], "RPBE": [-0.13, 0.14, 0.4]}, "log10_rate_constant_per_s": {"rev-vdW-DF2": [-5.2, -1.3, 1.4], "r²SCAN+rVV10": [-8.1, -3.6, -0.6], "optB88-vdW": [-6.3, -2.2, 0.7], "RPBE": [2.5, 5.1, 6.8], "range": [10.6, 8.7, 7.4], "range_without_RPBE": [2.9, 2.3, 2.0]}}, "in_rev-vdW-DF2": {"bonded": "Al to 2 Al and 1 Ir; F to 1 Al (×2)", "bonds_to_the_slab_Å": {"Al1–Ir(s)": [2.46], "Al1–Al(s)": [2.85, 2.85], "F3–Al(s)": [1.91], "F4–Al(s)": [1.92]}, "own_bonds_Å": {"Al1–Cl2": 2.1, "Al1–F3": 1.81, "Al1–F4": 1.81}, "bader_charge_e": -0.33, "bader_charges_e": {"Al1": 2.35, "Cl2": -0.81, "F3": -0.94, "F4": -0.94}, "work_function_eV": {"clean": 5.22, "with_it": 5.8}, "d_band_centre_of_the_bonded_atoms_when_clean_eV": -1.69, "largest_move_of_a_slab_atom_Å": 0.25, "wavenumbers_cm-1": "52 60 121 134 193 215 239 297 358 481 516 583", "poses_and_their_eV_above_it_on_the_structures_mesh": [["Al to 2 Al and 1 Ir; F to 1 Al (×2)", 0.0], ["Al to 1 Al and 1 Ir; Cl to 1 Ir; F to 1 Al", 0.06], ["Al to 2 Al and 1 Ir; Cl to 1 Al; F to 1 Al", 0.15], ["Al to 1 Al and 1 Ir; Cl to 1 Ir; F to 1 Al", 0.32]], "structure_Å": "Al1 0.00 0.00 2.15; Cl2 -0.94 0.66 3.91; F3 0.23 -1.80 2.13; F4 1.77 0.38 2.13; Al(s) 2.08 0.41 0.24; Al(s) 0.30 -2.10 0.25; Ir(s) -0.56 0.39 -0.21"}, "run_times": ["a search for a fragment's poses with the learned potential PET-MAD (68 atoms): 243 s on 16 vCPUs (AMD EPYC).", "relaxations with a learned potential, and not DFT (68 atoms): 18 s on one shared H100.", "rev-vdW-DF2 relaxation of a slab, 6 runs (64 to 68 atoms): 18 to 96 s each on 16 vCPUs (AMD EPYC, Intel Xeon).", "rev-vdW-DF2 single point on a slab, with a search for lower electronic states, 4 runs (64 to 68 atoms): 18 to 231 s each on 16 vCPUs (AMD EPYC, Intel Xeon).", "r²SCAN+rVV10 single point on a slab, with a search for lower electronic states, 2 runs (64 to 68 atoms): 67 to 87 s each on 16 vCPUs (AMD EPYC).", "optB88-vdW single point on a slab, with a search for lower electronic states, 2 runs (64 to 68 atoms): 24 to 35 s each on 16 vCPUs (AMD EPYC).", "RPBE single point on a slab, with a search for lower electronic states, 2 runs (64 to 68 atoms): 18 to 22 s each on 16 vCPUs (AMD EPYC).", "rev-vdW-DF2 force constants of an adsorbate by finite differences in the DFT code (68 atoms): 234 s on 16 vCPUs (AMD EPYC)."]}